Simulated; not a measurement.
{"formula": "SrRhSi", "space_group": "P4/nmm", "property": "relaxed structure and formation energy", "method": {"name": "r²SCAN+rVV10", "program": "dft", "known_error": "On layered crystals in our tests, it missed measured formation enthalpies by 0.08 eV per atom and volumes by 1.9% on average. Its competing phases and elements may have used one too. Put on one zero, their energies agreed within 0.13 meV per atom in nine of ten, but about one magnetic run in fifty ended in another state."}, "notes": ["A learned potential took the relaxation's first steps, and DFT finished it. No distortion of lower symmetry was looked for, except any that an order of spins or orbitals brings, so the crystal may be unstable against one.", "The hull is built from a list of measured and predicted phases of these elements, in the same method. Most of those were relaxed by a learned potential and then loosely by DFT, which in a few left the potential's cell as it was.", "In our tests the cohesive energies of 22 transition metals missed by 0.4 eV per atom on average, and a compound carries its elements' errors in proportion.", "The states at the Fermi level are averaged over about 0.1 eV.", "Our list of phases has no other structure of this formula, so none was compared."], "caution": "Some of these results are doubtful; see the notes after them.", "structure": {"origin_choice": 2, "cell": {"a": 4.066, "c": 8.811}, "sites": [["Sr", "2c", 0.25, 0.25, 0.307], ["Rh", "2a", 0.75, 0.25, 0], ["Si", "2c", 0.25, 0.25, 0.8616]], "relaxed_in": "r²SCAN+rVV10", "before_relaxation": {"source": "a calculated one from the Open Quantum Materials Database", "space_group": "P4/nmm", "origin_choice": 2, "cell": {"a": 4.104, "c": 8.682}, "sites": [["Sr", "2c", 0.25, 0.25, 0.3104], ["Rh", "2a", 0.75, 0.25, 0], ["Si", "2c", 0.25, 0.25, 0.8571]]}}, "values": {"formation_energy_eV_per_atom": -0.832, "energy_above_hull_meV_per_atom": 0, "cohesive_energy_eV_per_atom": 5.03, "band_gap_eV": 0.0, "states_at_fermi_level_per_eV_per_atom": 0.43, "unenhanced_sommerfeld_coefficient_mJ_per_K2_per_mol_of_atoms": 1.01, "density_g_per_cm3": 4.98, "volume_Å3_per_atom": 24.27, "magnetic_order": "none", "dimensions_of_bonding": 2, "is_polar": false, "nearest_neighbours_Å": {"Rh–Si": 2.37, "Sr–Si": 3.24}, "neighbours": {"Sr": "4 Si at 3.24 Å, 4 Rh at 3.38 Å and 4 Sr at 4.07 Å [1 more Si at 3.93 Å]", "Rh": "4 Si at 2.37 Å, 4 Rh at 2.87 Å and 4 Sr at 3.38 Å", "Si": "4 Rh at 2.37 Å and 4 Sr at 3.24 Å"}, "shortest_distances_of_other_pairs_Å": {"Si–Si": 3.77}, "lowest_mixture_of_other_formulas": [{"formula": "SrRh2Si2", "space_group": "I4/mmm", "share_of_atoms": 0.833, "formation_energy_eV_per_atom": -0.981, "structure_is_by_analogy": true}, {"formula": "Sr", "share_of_atoms": 0.167}], "energy_above_that_mixture_meV_per_atom": -15}, "notes_on_the_results": {"notes": ["The strongest bonds, judged by their lengths, form layers, and the shortest contact between those is Sr–Sr at 4.45 Å.", "The formation energy is relative to fcc Sr (ferromagnetic in r²SCAN+rVV10, unlike the real metal; the moments lower it by about 8 meV per atom), fcc Rh and diamond Si.", "The relaxed crystal is itself among the listed phases, one from OQMD.", "No lower state came from starting with parallel or opposed spins.", "The Sr–Sr contact of 4.45 Å isn't counted as a bond, but is at most 5% longer than the bonds in Sr metal, so the crystal's bonding may well be three-dimensional after all."]}, "run_times": {"relaxation_and_ground_state": ["The learned potential PET-MAD, first guess at the structure, which DFT may not use (6 atoms): 10 s on 4 vCPUs (AMD EPYC).", "r²SCAN+rVV10 single point, 9 runs: from 9 s (6 atoms, 216 k-points, light settings) to 37 s (12 atoms, 128 k-points, spin-polarised, light settings) on 4 vCPUs (AMD EPYC), summing to 2.7 min.", "r²SCAN+rVV10 single point, 2 runs (12 atoms, 108 k-points, spin-polarised, light settings): 8 to 20 s each on 16 vCPUs (AMD EPYC).", "r²SCAN+rVV10 relaxation (6 atoms, 294 k-points, 6 steps): 21 s on 4 vCPUs (AMD EPYC).", "r²SCAN+rVV10 relaxation (6 atoms, 576 k-points, 7 steps): 13 s on 16 vCPUs (AMD EPYC).", "r²SCAN+rVV10 single point with band energies (6 atoms, 294 k-points, bands at 160 k-points): 10 s on 16 vCPUs (AMD EPYC).", "Together these used 27 vCPU-minutes."]}}